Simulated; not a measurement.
{"film": "amorphous In–Ga–Zn oxide (In:Ga:Zn = 3:1:2)", "defect": "an oxygen vacancy", "method": "Plane-wave PAW DFT in VASP 6.6.1, with the potentials In_d, Ga_d_GW, Zn, O and H, at 450 eV, in a periodic amorphous cell of about 72 metal atoms, made self-consistent at the one k-point (¼, ¼, ¼). Each run begins with a rough one in PBEsol, which in a charged cell gives a BRMIX warning, as it starts from neutral atoms. Every run is a single point at a structure that r²SCAN relaxed in our DFT code, in a cell that a learned potential had quenched. A defect's structure is a minimum from a search about one site. It needn't be the lowest there, nor its charge the stable one. The cell has one defect for about 100 O, and a uniform background cancels any charge. Its O are matched to the perfect film's by the least movement, which also names any vacant site, and a distance from the defect is from the nearest of that site and its H. r²SCAN and LAK are meta-GGAs, and HSE06 is a screened hybrid. A shift is a core electron's binding energy, as XPS sees it, less its element's mean in the perfect cell. An initial-state shift has no hole, and is that of the depth of r²SCAN's 1s level, for the metals too. A shift with the hole comes from the cost in total energy of taking an electron from one atom's O 1s, In 3d, Ga 2p or Zn 2p shell and out of the cell, while the valence electrons relax, without spin, and the atoms and the other core electrons are held. That cost less the 1s level's depth is set against its mean over eight O, or two atoms of that metal, drawn at random from the perfect cell, and the difference is added to the initial-state shift. A defect's cell is aligned with the perfect one on the levels of the half of the atoms that lie furthest from the defect. The atoms described are any hydroxyl's O, the nearest metal to any H on metal and, where electrons are trapped, the nearby metal or pair of metals whose spheres gain most s electrons in r²SCAN. Beside an H, those must also match the metals that hold the electrons in our DFT code. If that leaves no O or no metal, the most changed one is added, which is that within 4 Å whose 1s level the defect moves most, up or down. In, Ga and Zn count as bonded to O within 2.65, 2.35 and 2.5 Å, and to H within 2.45, 2.2 and 2.25, and H to O within 1.3.", "film's_making": "The film is modelled by 7 cubic, periodic and stoichiometric cells of 168 atoms, with no surface and no hydrogen of their own. A learned potential cooled each from a melt, at 10 K/ps from 1,900 to 700 K, at no pressure. 1 more of this film's cells was dropped for beginning to crystallise. r²SCAN relaxed the cells to zero pressure, though a cube keeps a shear stress of about 1 GPa, and aged them: it put a vacancy (neutral, and +2) or a proton at each O, or a hydride beside each metal atom, relaxed, undid that and relaxed again, and kept any form that was over 0.04 eV lower with no O–O or metal–metal bond. A wider search can still find lower ones. A sputtered or ALD film isn't made so, and its structure may differ.", "known_errors": "An initial-state shift can have the wrong sign beside a defect: in our first 450 or so defects, r²SCAN's hole added 0.4 to 1.0 eV at a hydroxyl, and took 0.3 to 1.0 eV from a metal with trapped electrons, 0.2 ± 0.1 from a hydride's metal and 0.1 ± 0.2 from an O beside a vacancy. Beside a charged defect that was alone, with no free carriers, the shifts would be roughly 0.2 eV higher for each positive charge and lower for each negative one, which can be 100% of them, and that isn't added. The few drawn atoms leave the zero of the shifts with a hole unsure by about 0.04 eV, or 8% of a shift of 0.5 eV. In five defects' cells, a cutoff of 600 eV or four k-points moved r²SCAN's shifts by at most 0.01 eV, or 2% of their mean size. Between gases, such shifts were within about 5% of those of PySCF with all electrons, though each metal had only two or three gases. No larger cell was tried, and no second code has repeated a film.", "lab_check": "Against hydroxyls' measured O 1s shifts in eight crystalline hydroxides and oxyhydroxides, r²SCAN's were 14% (0.16 eV) off on average, mostly too small, which passes our bar of 25%. LAK's and HSE06's were 12% off. In amorphous InGaZnO₄, ZnGa₂O₄ and ZnAl₂O₄, seven separations of O 1s from a metal's line, less the same in that metal's own oxide, were 92% (0.23 eV) off in r²SCAN, which misses that bar, though the sources themselves scatter by 0.1 to 0.3 eV. The shifts of metal–metal bonds in GaSe and InSe had the right sign and were 33% too small, but are too few for a test. No shift at a vacancy or a hydride was checked.", "series": "XPS shifts: oxygen vacancies in amorphous In–Ga–Zn oxide (In:Ga:Zn = 3:1:2)", "cell": {"name": "cell 4, site 73", "atoms_with_no_defect": "In36 Ga12 Zn24 O96", "side_Å": 12.93, "film's_density_g/cm³": 6.19}, "charge": "+2", "metals_about_the_vacant_site_in_the_perfect_film": "In2GaZn", "atoms_within_4_Å_of_the_defect_or_described_below,_by_their_numbers_in_this_cell,_xyz_in_Å": "the vacant site: 0.00 0.00 0.00; O 153: 0.53 1.69 -0.75; In 3: -1.24 0.77 -1.45; In 24: 2.22 0.60 0.03; Ga 45: -1.07 1.06 1.86; O 96: -0.44 -0.59 2.39; O 155: -2.25 1.10 0.46; Zn 49: -1.38 -2.44 -0.78; O 156: -2.34 -0.97 -1.54; O 161: 0.34 -2.98 -0.33; O 141: 2.78 -1.38 0.05; O 131: 0.03 2.50 1.93; O 87: -0.12 0.45 -3.15; O 137: 2.37 0.40 2.17; Ga 47: 0.47 3.22 0.29; O 76: 2.85 0.35 -2.05; O 148: -2.66 -2.42 0.80; O 103: 2.46 2.72 0.83; In 33: 1.42 -1.01 3.47; Zn 57: -3.76 -0.97 -0.11; In 31: -2.00 -1.94 2.77; O 152: -2.40 2.42 -2.08", "about_this_form": ["The perfect film here is a lower form of the cell, to which the search for this defect led, though the drawn atoms are the first form's.", "The film doesn't go back once this defect is undone, so its changes include a lasting rearrangement."], "atoms": [{"line": "O 1s of atom 87", "is": "the most changed O within 4 Å", "neighbours_(and_how_many_O_each_metal_has)": "Zn at 1.79 Å (3 O), In at 2.06 Å (5 O), In at 2.06 Å (5 O)", "from_the_defect_Å": 3.19, "in_the_perfect_film": "Zn at 1.90 Å (4 O), In at 2.03 Å (6 O), In at 2.05 Å (6 O)", "moved_from_there_Å": 0.25, "initial-state_shift_in_r²SCAN_eV": 0.07, "of_which_the_change_from_the_perfect_film_eV": 0.74, "shift_with_the_hole_eV": {"r²SCAN": 0.2, "LAK": 0.19, "HSE06": 0.19}}, {"line": "In 3d of atom 24", "is": "the most changed metal within 4 Å", "neighbours": "O at 2.06, 2.16, 2.16, 2.18 and 2.28 Å; nearest metal Ga at 3.16 Å", "from_the_defect_Å": 2.3, "in_the_perfect_film": "O at 2.05, 2.11, 2.13, 2.14 and 2.34 Å; nearest metal In at 3.17 Å", "moved_from_there_Å": 0.35, "initial-state_shift_in_r²SCAN_eV": 0.38, "of_which_the_change_from_the_perfect_film_eV": 0.31, "shift_with_the_hole_eV": {"r²SCAN": 0.32, "LAK": 0.33, "HSE06": 0.34}}], "other_atoms_within_4_Å": {"columns": "the atom (and its neighbours), its distance from the defect in Å, its initial-state shift in r²SCAN, and the change in that from the perfect film, in eV", "rows": ["O 153 (In2Ga, was In3Ga) 1.92 0.48 0.23", "In 3 (5 O, was 6 O) 2.06 -0.15 0.09", "Ga 45 (4 O, was 5 O) 2.40 0.15 0.03", "O 96 (In2Ga) 2.50 0.40 0.18", "O 155 (In2Ga, was In2GaZn) 2.55 0.35 0.01", "Zn 49 (4 O) 2.91 0.13 0.06", "O 156 (InZn2, was InZn4) 2.96 -0.17 -0.10", "O 161 (InGaZn) 3.01 -0.04 0.01", "O 141 (In3) 3.10 -0.86 0.02", "O 131 (InGa2) 3.15 0.12 0.07", "O 137 (In4) 3.24 -0.03 -0.13", "Ga 47 (5 O, was 4 O) 3.27 0.43 0.07", "O 76 (In3Zn) 3.53 -0.07 0.05", "O 148 (In2Zn2) 3.69 0.04 -0.34", "O 103 (In3Ga) 3.76 0.18 -0.27", "In 33 (6 O) 3.88 0.06 0.06", "Zn 57 (4 O, was 5 O) 3.88 -0.06 -0.18", "In 31 (5 O) 3.93 -0.16 -0.07", "O 152 (In3Zn) 3.99 0.48 0.35"]}, "initial-state_shifts_in_r²SCAN_of_the_cell's_95_O": {"mean_change_from_the_perfect_film_of_the_13_within_4_Å_eV": 0.06, "greatest_eV": {"here": 0.79, "at_the_same_sites_in_the_perfect_film": 0.62}, "number_over_+0.8_eV": {"here": 0, "at_the_same_sites_in_the_perfect_film": 0}}, "rough_addition_to_the_shifts_beside_the_defect_if_it_were_alone,_with_no_background_or_free_carriers,_as_a_point_charge_in_the_film's_calculated_static_permittivity_eV": 0.37, "mean_seconds_for_one_hole_on_16_vCPUs,_with_the_last_two_starting_from_r²SCAN's_orbitals": {"the start in PBEsol": 300, "r²SCAN": 388, "LAK": 601, "HSE06": 2686}, "run_times": ["r²SCAN ground state, with core levels and field gradients, in VASP, 2 runs (167 to 168 atoms): 645 to 762 s each on 16 vCPUs (AMD EPYC).", "single points with a core hole in r²SCAN, then LAK, then HSE06, in VASP, 2 runs (167 atoms): 3,950 to 4,004 s each on 16 vCPUs (AMD EPYC).", "LAK ground state, with core levels and field gradients, in VASP (167 atoms): 787 s on 16 vCPUs (AMD EPYC).", "HSE06 ground state, with core levels and field gradients, in VASP (167 atoms): 3,425 s on 16 vCPUs (AMD EPYC)."]}